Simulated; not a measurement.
{"material": "amorphous SiO₂/largely crystalline HfO₂ with an oxide layer of 75% Mg and 25% Li", "family": "dipole layers between amorphous silica and largely crystalline hafnia", "design": {"dopant": "Mg", "codopant": "Li", "share": 25}, "added_cations_1e14_per_cm2": {"Li": 1.81, "Mg": 5.44}, "method": "Learned potentials made this structure. NEP89 quenched the two films, and PET-MAD relaxed them, and then, with every mass set to 25 u, melted the middle of the stack at 5000 K, held it at 3200 K for 4.5 ps, cooled it to 1400 K in 9 ps and then to 100 K, and relaxed it. r²SCAN at 500 eV (PAW, Γ point, dipole correction) then relaxed it for up to 12 steps, towards 0.12 eV/Å. Atoms tagged 0 stayed where the potentials put them, and those tagged 2 moved as one body. The undoped stacks' and crystalline oxides' values were calculated beforehand in the DFT code, with the same PAW files. A threshold shift is the vacuum step of a blank, which is the same stack with a layer of HfO₂, less this stack's.", "check_against_measurements": "This method missed its check: for six elements, differences between mean shifts were 0.32 V off, where 0.25 was allowed and predicting no change gives 0.44. That supports a large change's direction, and not its size. The other quantities are unchecked. No measured shift was compared for Li.", "limits": "There is no silicon channel, gate metal or fixed charge, and the layer was put at the interface by hand. The potentials have no explicit long-range electrostatics. PET-MAD's energies favour large dipoles more than r²SCAN's do, so it probably exaggerates differences between layers. The slab's free faces can set its gap. The melt's height is fixed by an assumed volume for each oxide, which the added thickness mostly repeats.", "note": "This is one small glass. Its step scatters from glass to glass by 0.6 to 1.2 V, depending on the layer, so only the mean of many is a prediction. A state's shares are as the DFT code divides it among the atoms, and another division would give other shares.", "zero_of_the_shifts": "The blank only adds HfO₂ to HfO₂, which should shift nothing, yet its vacuum step lies 0.26 ± 0.05 V from that of the stack with no layer, for an unknown cause. So the zero of these shifts is unsure by about that much, and those from the blank were mostly more negative than the measured ones.", "threshold_shift_of_all_cells_V": {"mean": -0.521, "standard_error": 0.086, "cells": 126, "mean_from_the_stack_with_no_layer": -0.262}, "r2SCAN": {"vacuum_step_hafnia_less_silica_eV": -2.073, "slab_gap_eV": 3.604, "highest_filled_state_shares": {"O": 0.94, "Si": 0.05, "Hf": 0.0, "Li": 0.0, "Mg": 0.01}, "lowest_empty_state_shares": {"O": 0.4, "Si": 0.0, "Hf": 0.6, "Li": 0.0, "Mg": 0.0}, "threshold_shift_V": 0.07, "largest_force_left_eV_per_angstrom": 0.064, "dopants": {"Li": {"effective_coordination_number": 3.21, "oxygen_bond_angstrom": 1.922, "share_of_its_oxygens_on_Si": 0.71, "share_of_its_oxygens_on_Hf": 0.43}, "Mg": {"effective_coordination_number": 4.33, "oxygen_bond_angstrom": 2.046, "share_of_its_oxygens_on_Si": 0.81, "share_of_its_oxygens_on_Hf": 0.33}}, "Si_O_Si_bridges": 38, "oxygens_on_one_Si": 20, "O_O_bonds": 0}, "structure_from_the_learned_potentials": {"cell_angstrom": [10.5, 10.5, 29.0], "elements": "O O Si O Si Si Si O O O O Si O O O O O O O Si O Si O Si O Si Si O O Si O Si O O O O O Si O O Si O Si Si O O Si O O O O Si Si O O O Si O Si O O O O O O O O Si O Si Si O Hf O O Hf O Hf O O Hf O Hf O O O O O Hf Hf O O Hf O O O O Hf O O Hf O O O O O O O Hf Hf O O O O Hf O Hf O Hf Hf O O Hf Hf Hf O O Hf O O Hf O Hf O O O O Hf O Hf O O O O O O O O Li O Mg Mg Mg O Mg Mg O Li Mg", "tags": "011100011011011010010101011011011011110001000101111110110001100010011101221111111222212112211211212112111122122121222221122211212222211122112121111111111111111", "positions_angstrom": [[1.367, 3.552, 9.426], [0.402, 4.925, 11.455], [6.935, 4.794, 9.905], [5.164, 4.699, 13.424], [2.68, 0.043, 7.631], [1.785, 3.06, 7.93], [7.221, 2.867, 6.315], [2.785, 8.551, 13.604], [8.95, 9.204, 11.454], [1.906, 1.447, 7.863], [6.424, 9.531, 11.872], [3.412, 7.574, 12.512], [5.672, 4.278, 9.018], [3.117, 9.034, 17.622], [5.285, 5.135, 16.099], [3.459, 10.0, 8.977], [6.459, 3.094, 14.904], [0.466, 3.497, 7.005], [2.461, 7.602, 8.957], [0.117, 3.376, 16.254], [6.526, 1.433, 5.914], [3.253, 7.686, 16.536], [8.234, 2.994, 7.667], [7.622, 10.029, 10.94], [9.153, 5.465, 6.937], [5.934, 5.898, 12.705], [6.882, 10.44, 15.497], [6.089, 9.77, 7.148], [7.152, 0.724, 14.088], [6.688, 2.169, 13.497], [8.081, 5.749, 9.256], [0.077, 9.025, 11.307], [3.132, 0.549, 13.264], [5.876, 3.805, 6.528], [1.098, 2.102, 16.246], [0.337, 7.476, 11.622], [6.28, 5.597, 11.169], [0.992, 3.461, 11.017], [10.291, 7.312, 8.25], [7.688, 7.738, 7.725], [4.943, 3.433, 7.839], [9.82, 3.603, 17.747], [8.811, 6.591, 8.058], [9.366, 3.856, 6.785], [3.839, 0.305, 6.483], [3.616, 8.384, 11.108], [5.399, 0.698, 6.88], [2.202, 3.017, 11.888], [10.136, 2.516, 11.182], [7.24, 6.374, 13.569], [1.804, 7.38, 16.022], [0.797, 6.148, 12.42], [8.552, 2.538, 11.356], [5.242, 8.067, 8.938], [7.785, 3.55, 10.403], [1.056, 4.704, 16.272], [3.756, 8.474, 9.509], [8.5, 3.417, 5.395], [6.584, 8.789, 8.315], [3.774, 3.162, 14.926], [10.459, 6.012, 13.811], [1.533, 9.385, 7.335], [3.312, 3.668, 7.628], [7.314, 9.8, 9.364], [1.406, 10.149, 15.156], [0.505, 9.265, 9.727], [5.182, 1.82, 8.07], [2.011, 10.0, 13.623], [7.944, 1.084, 11.111], [5.061, 4.061, 14.925], [1.046, 8.33, 8.513], [0.83, 9.91, 12.446], [8.461, 9.625, 22.07], [4.963, 0.56, 23.597], [8.48, 6.863, 19.556], [1.318, 0.178, 17.053], [1.495, 9.232, 19.941], [5.03, 5.268, 18.194], [8.568, 9.302, 19.964], [10.223, 9.108, 17.765], [10.254, 2.531, 19.519], [10.208, 5.493, 21.789], [1.456, 4.374, 22.074], [3.211, 0.237, 21.786], [3.209, 5.484, 21.779], [4.691, 7.773, 15.925], [10.211, 0.242, 21.778], [5.393, 2.027, 12.621], [1.628, 5.315, 18.201], [6.71, 6.96, 23.171], [1.458, 0.559, 23.599], [1.582, 6.741, 19.692], [4.787, 10.417, 17.966], [1.456, 3.001, 23.548], [7.187, 8.882, 15.167], [10.29, 1.042, 18.082], [4.955, 3.002, 23.552], [8.491, 5.427, 18.074], [3.208, 2.958, 21.592], [6.673, 6.516, 17.883], [6.781, 2.8, 19.558], [8.457, 5.812, 23.605], [1.504, 1.627, 19.865], [1.313, 4.094, 19.776], [10.353, 6.334, 17.974], [8.294, 1.497, 19.456], [10.209, 8.215, 21.591], [6.709, 8.214, 21.588], [6.702, 7.922, 19.484], [10.21, 6.963, 23.176], [4.96, 5.811, 23.593], [4.958, 6.802, 19.667], [10.211, 2.966, 21.591], [8.47, 4.098, 19.932], [3.21, 6.957, 23.167], [3.21, 8.21, 21.583], [10.211, 1.709, 23.172], [6.711, 0.241, 21.78], [6.71, 1.707, 23.176], [3.189, 2.5, 19.449], [6.715, 9.413, 18.108], [8.461, 0.559, 23.598], [1.46, 9.624, 22.07], [3.21, 1.707, 23.176], [10.351, 7.924, 19.447], [5.064, 4.074, 19.897], [8.459, 8.254, 23.544], [3.167, 8.003, 19.555], [4.959, 8.252, 23.541], [8.462, 3.001, 23.546], [4.959, 4.369, 22.073], [6.71, 5.488, 21.782], [8.46, 4.376, 22.076], [7.923, 0.755, 16.515], [8.539, 5.928, 16.074], [4.799, 9.376, 19.85], [1.462, 8.253, 23.542], [4.961, 9.623, 22.07], [3.049, 1.092, 17.774], [8.65, 10.364, 18.237], [1.462, 5.812, 23.6], [5.151, 1.559, 19.144], [6.705, 2.962, 21.595], [9.371, 3.378, 15.246], [6.906, 3.829, 17.82], [5.426, 0.272, 16.134], [3.28, 3.932, 18.002], [4.973, 7.21, 12.867], [2.888, 2.711, 16.396], [8.002, 2.973, 12.871], [8.749, 5.034, 14.227], [7.04, 8.4, 13.279], [7.82, 2.754, 16.298], [2.451, 6.268, 12.492], [0.135, 6.479, 15.752], [3.477, 2.423, 13.102], [3.343, 6.511, 17.819], [4.834, 0.183, 12.357], [6.555, 6.992, 15.869]]}, "structure_after_r2SCAN": {"cell_angstrom": [10.5, 10.5, 29.0], "elements": "O O Si O Si Si Si O O O O Si O O O O O O O Si O Si O Si O Si Si O O Si O Si O O O O O Si O O Si O Si Si O O Si O O O O Si Si O O O Si O Si O O O O O O O O Si O Si Si O Hf O O Hf O Hf O O Hf O Hf O O O O O Hf Hf O O Hf O O O O Hf O O Hf O O O O O O O Hf Hf O O O O Hf O Hf O Hf Hf O O Hf Hf Hf O O Hf O O Hf O Hf O O O O Hf O Hf O O O O O O O O Li O Mg Mg Mg O Mg Mg O Li Mg", "tags": "011100011011011010010101011011011011110001000101111110110001100010011101221111111222212112211211212112111122122121222221122211212222211122112121111111111111111", "positions_angstrom": [[1.367, 3.552, 9.426], [0.37, 4.796, 11.478], [6.976, 4.743, 9.878], [5.483, 4.541, 13.366], [2.68, 0.043, 7.631], [1.785, 3.06, 7.93], [7.221, 2.867, 6.315], [2.822, 8.367, 13.558], [8.982, 9.112, 11.496], [1.906, 1.447, 7.863], [6.539, 9.38, 11.925], [3.479, 7.442, 12.436], [5.672, 4.278, 9.018], [3.484, 8.84, 17.468], [5.572, 4.962, 16.0], [3.459, 10.0, 8.977], [6.686, 2.883, 14.875], [0.466, 3.497, 7.005], [2.461, 7.602, 8.957], [0.436, 3.166, 16.076], [6.526, 1.433, 5.914], [3.636, 7.485, 16.402], [8.234, 2.994, 7.667], [7.642, 9.967, 10.938], [9.153, 5.465, 6.937], [6.081, 5.855, 12.683], [7.291, 10.291, 15.36], [6.089, 9.77, 7.148], [7.535, 0.614, 13.966], [6.892, 2.017, 13.437], [8.081, 5.749, 9.256], [0.121, 8.948, 11.287], [3.223, 0.391, 13.197], [5.876, 3.805, 6.528], [1.435, 1.908, 16.165], [0.348, 7.377, 11.508], [6.397, 5.56, 11.146], [1.03, 3.366, 11.008], [10.291, 7.312, 8.25], [7.688, 7.738, 7.725], [4.943, 3.433, 7.839], [10.064, 3.348, 17.531], [8.811, 6.591, 8.058], [9.366, 3.856, 6.785], [3.839, 0.305, 6.483], [3.666, 8.368, 11.105], [5.399, 0.698, 6.88], [2.246, 2.93, 11.882], [10.196, 2.395, 11.099], [7.409, 6.354, 13.509], [2.17, 7.076, 15.99], [0.865, 6.072, 12.316], [8.615, 2.478, 11.27], [5.242, 8.067, 8.938], [7.826, 3.46, 10.302], [1.355, 4.502, 16.115], [3.756, 8.474, 9.509], [8.5, 3.417, 5.395], [6.584, 8.789, 8.315], [3.997, 3.035, 14.809], [10.611, 6.004, 13.746], [1.533, 9.385, 7.335], [3.312, 3.668, 7.628], [7.314, 9.8, 9.364], [1.54, 9.949, 15.11], [0.505, 9.265, 9.727], [5.182, 1.82, 8.07], [2.108, 9.841, 13.573], [8.006, 1.009, 11.113], [5.319, 3.884, 14.84], [1.046, 8.33, 8.513], [0.875, 9.781, 12.45], [8.852, 9.384, 21.908], [5.354, 0.319, 23.435], [8.845, 6.643, 19.422], [1.666, -0.008, 16.987], [1.881, 9.021, 19.779], [5.43, 5.056, 18.066], [8.94, 9.077, 19.809], [10.571, 8.886, 17.628], [10.626, 2.354, 19.344], [10.599, 5.251, 21.626], [1.847, 4.132, 21.912], [3.602, -0.004, 21.623], [3.6, 5.243, 21.617], [5.05, 7.632, 15.75], [10.602, 0.001, 21.615], [5.554, 1.807, 12.643], [2.038, 5.151, 17.972], [7.101, 6.719, 23.008], [1.849, 0.318, 23.436], [1.969, 6.536, 19.496], [5.168, 10.202, 17.788], [1.847, 2.76, 23.386], [7.673, 8.754, 15.039], [10.652, 0.822, 17.991], [5.346, 2.761, 23.39], [8.835, 5.222, 17.933], [3.599, 2.717, 21.43], [7.033, 6.347, 17.728], [7.155, 2.573, 19.402], [8.848, 5.571, 23.442], [1.896, 1.449, 19.684], [1.646, 3.914, 19.543], [10.697, 6.11, 17.828], [8.657, 1.278, 19.324], [10.6, 7.974, 21.429], [7.1, 7.972, 21.425], [7.072, 7.716, 19.323], [10.601, 6.721, 23.014], [5.35, 5.57, 23.431], [5.349, 6.57, 19.568], [10.602, 2.725, 21.428], [8.856, 3.878, 19.776], [3.601, 6.716, 23.004], [3.6, 7.969, 21.421], [10.602, 1.468, 23.01], [7.102, -0.0, 21.618], [7.101, 1.466, 23.013], [3.589, 2.297, 19.264], [7.091, 9.211, 17.946], [8.852, 0.318, 23.436], [1.85, 9.383, 21.907], [3.601, 1.466, 23.014], [10.719, 7.694, 19.285], [5.426, 3.826, 19.76], [8.85, 8.013, 23.381], [3.559, 7.789, 19.397], [5.35, 8.011, 23.379], [8.852, 2.76, 23.383], [5.35, 4.128, 21.911], [7.101, 5.247, 21.62], [8.851, 4.135, 21.913], [8.286, 0.615, 16.406], [8.835, 5.69, 15.937], [5.19, 9.154, 19.683], [1.853, 8.011, 23.38], [5.352, 9.382, 21.907], [3.447, 0.9, 17.608], [9.008, 10.161, 18.1], [1.853, 5.57, 23.437], [5.55, 1.333, 18.965], [7.096, 2.721, 21.432], [9.724, 3.174, 15.022], [7.239, 3.652, 17.692], [5.809, 0.065, 15.963], [3.663, 3.745, 17.839], [4.978, 7.014, 12.824], [3.223, 2.483, 16.294], [8.109, 2.953, 12.781], [9.0, 4.852, 14.085], [7.712, 8.343, 13.113], [8.188, 2.609, 16.162], [2.503, 6.158, 12.289], [0.421, 6.32, 15.66], [3.608, 2.266, 13.008], [3.786, 6.338, 17.69], [4.981, -0.058, 12.475], [6.92, 6.864, 15.672]]}, "run_times": ["melt and quench of 2 cells with the learned potential PET-MAD, 64 runs (159 atoms): 2,486 to 4,878 s each on 4 vCPUs (AMD EPYC, Intel Xeon).", "r²SCAN relaxation, 127 runs (159 atoms): 87 to 1,360 s each on 16 vCPUs (AMD EPYC, Intel Xeon).", "HSE06 single point, 4 runs (159 atoms): 569 to 758 s each on 16 vCPUs (Intel Xeon)."]}